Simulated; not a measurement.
{"formula": "Ca2Ag3GaSn4", "space_group": "P-4m2", "property": "optical response and colour of a metal", "method": {"name": "r²SCAN", "program": "dft", "known_error": "In our tests on 21 metals, its reflectance near 633 nm missed the measured one by 4 percentage points in the median, but by 19 to 28 in copper, TiN and AuAl₂, and in an earlier test by 38 in VN."}, "notes": ["The spectrum is that of independent particles, without local fields or spin–orbit coupling. The free electrons' damping isn't calculated, but taken as 0.1 eV. The transitions between bands are smeared by 0.1 eV, and their lifetimes, which would smooth peaks and dips, are left out.", "A reflectance is a flat surface's at normal incidence, and the colour is that of its mirror reflection in daylight. They and ε are means over polarisations. The film is free-standing and has that mean ε, and the sunlight is AM1.5G. The sphere is far smaller than the wavelength, and a value for a range is a mean over photon energy. The dip is the lowest clear local minimum from 390 to 750 nm, and its place is only rough.", "r²SCAN puts the filled d bands of Ag too high, so any transitions from them begin too low, in a true metal by some tenths of an eV.", "The lowest plasmon is taken as the first energy at which ε₁ rises through zero with an ε₂ under 2, or under 5 if that zero is sharp. The strongest peak of energy loss can lie far higher. Over 8 eV ε₁ often grazes zero, so the plasmon can be many eV wide, and another zero could have counted. Its energy hasn't been tested against measurement.", "The remaining notes are on the crystal's structure and ground state.", "r²SCAN puts grey tin, the reference for Sn, about 0.1 eV per atom too far below white tin, the metal (against the real difference in Mehl et al., arXiv:2010.07168). So a metal's formation energy can be about 0.1 eV too high for each Sn atom, as our fit to measured intermetallics also finds, with a wide scatter. That changes its energy above the hull only where elemental Sn is a competing phase."], "structure": {"cell": {"a": 4.451, "c": 12.228}, "sites": [["Ca", "2g", 0, 0.5, 0.2494], ["Ag", "1a", 0, 0, 0], ["Ag", "2g", 0, 0.5, 0.6456], ["Ga", "1b", 0.5, 0.5, 0], ["Sn", "1c", 0.5, 0.5, 0.5], ["Sn", "1d", 0, 0, 0.5], ["Sn", "2g", 0, 0.5, 0.863]], "relaxed_in": "r²SCAN", "starting_structure": "a calculated one from the Alexandria database"}, "values": {"unscreened_plasma_energy_of_free_electrons_eV": 4.67, "least_unscreened_plasma_energy_over_polarisations_eV": 1.53, "polarisation_of_plasmon_and_onset": "across c", "lowest_plasmon_eV": 12.21, "interband_onset_eV": null, "reflectance_percent": {"450 nm": 55, "550 nm": 57, "633 nm": 55, "650 nm": 55}, "permittivity_at_633_nm": {"ε1": 0.82, "ε2": 21}, "dip_in_reflectance": {"wavelength_nm": 470, "reflectance_percent": 55}, "interband_ε2": {"0.5 eV": 32, "0.75 eV": 22, "1 eV": 22, "1.25 eV": 19, "1.5 eV": 24, "2 eV": 21, "3 eV": 16, "5 eV": 4.5}, "colour_CIELAB": {"L*": 80, "a*": -1, "b*": 1, "C*": 2}, "sunlight_absorbed_by_an_opaque_piece_percent": 40, "daylight_through_a_10_nm_film_percent": 21, "width_of_hyperbolic_range_eV": 0.44, "absorption_of_a_small_sphere_in_water_um2_per_um3": {"400 to 700 nm": 14, "700 to 1350 nm": 5.5}, "mean_interband_ε2_from_800_to_2500_nm": 22}, "ground_state": {"method": "r²SCAN", "program": "dft", "energy_above_hull_meV_per_atom": 48, "magnetic_order": "none"}, "notes_on_the_results": {"notes": ["The free electrons' plasma energy is 4.67 eV (5.6 across c and 1.5 along c). The plasmon is given for light polarised across c, where the crystal conducts best. With the transitions between bands, the lowest plasmon lies at 12.21 eV, where that polarisation's ε₁ rises through zero and ε₂, with the free electrons' part, is 0.58.", "Up to 8 eV, the mean ε₂ of the transitions between bands has a local peak of 24 at 1.6 eV. For light polarised across c, the ε₂ of the transitions between bands is already over 1 at 0.3 eV, the lowest energy that is looked at, so no onset is given. A clear window, in which it stays under 1 just above the plasmon, is looked for only where the plasmon lies under 5 eV.", "At 633 nm, by axis, ε is −2.3 + 19i across c and 7.1 + 26i along c.", "The absorption of a small sphere of it in water has no strong, clear peak between 0.5 and 5 eV, but rises to 118 μm² per μm³ by 5 eV. The sphere's plasmon needs ε₁ near −3.5 and a small ε₂.", "From 0.46 eV to 0.90 eV the crystal is hyperbolic: ε₁ is negative for one polarisation and positive for another, and in both larger in size than ε₂. The loss matters least at 0.68 eV, where ε is −59 + 35i across c and 29 + 21i along c. Its lower end is set by the positive ε₁, and just beyond it ε is 24 + 24i along c. Its upper end is set by the positive ε₁, and just beyond it ε is 28 + 28i along c."]}, "run_times": {"this_property": ["r²SCAN single point with independent-particle optics (10 atoms, 256 k-points, 128-point k-mesh for the optics, 152 bands, k·p interpolation between the k-points): 2.1 min on 4 vCPUs (AMD EPYC)."]}}